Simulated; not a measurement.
{"material": "Ru on GaAs(110)", "family": "semiconductors under one contact", "design": {"semiconductor": "GaAs", "face": "(110)", "contact": "Ru"}, "name": "Ru on GaAs(110)", "semiconductor": "GaAs", "semiconductor_face": "(110)", "contact": "Ru", "contact_structure": "hcp", "contact_space_group": "P6_3/mmc", "spin": "none, so any magnetic order is left out", "terminating_element": null, "segregated_element": null, "method": "Periodic cells of alternating semiconductor and contact, each with two interfaces and its own orientation of the contact, which takes the strain. The learned potential PET-MAD chose each cell's endings and arrangement. Our DFT code then relaxed all but the semiconductor's middle in r²SCAN (PAW, 480 eV). A barrier joins r²SCAN's Fermi level to the bulk's HSE06 band edges through the electrostatic potential in that middle, with spin–orbit coupling in the valence edge. It and the interface energy are means of the cell's two interfaces. The interface energy is against the bulk semiconductor and the strained contact, whose strain energy is the learned potential's, at the chemical potentials given, and against the pure element for any added atoms. A relaxation has settled once its forces are under 0.12 eV/Å and the next step promises under 0.03 eV, or once they are under 0.35 eV/Å and two steps have gained under 0.03 eV.", "check_against_measurements": {"summary": "The calculated electron barriers were compared with 84 published values, for cleanly laid metals and a few silicides on 16 semiconductors, and their difference between two semiconductors under one contact was 0.42 eV off (root mean square), or 0.38 eV without two partly finished cases. Diamond, SiC, GaN and ZnO were then set aside, as their barriers had been 0.6 to 1.2 eV off in separate checks of changing the contact, and on the other eleven it was 0.30 eV off, against 0.58 eV for predicting none, with barriers that were 0.16 eV too low on average, and nearly 0.4 eV on ZnS, ZnTe and CdTe. The difference between two contacts on one III–V crystal was worse than predicting none, and so was that between two nitrides or other such compounds on Si or Ge. On Ge, counting a later comparison, six of the seven contacts that were calculated under 0.35 eV measure 0.49 to 0.60. The ordered alloys, InAs, GaSb, AlSb, AlP, BP, BAs, BeTe, CdSe, the polar faces of CdS, compound contacts on any of these but Si and Ge, hole barriers, interface energies and the effect of changing the face are unchecked.", "properties": {"electron barrier": {"bar": "missed, with an error in a change of 0.42 eV, against a bar of 0.40 and 1.50 for predicting no change, once two partly finished cases are counted", "least_change_taken_as_resolved": "0.45 eV"}}, "failed": {"a barrier's change between two contacts on one III–V crystal": "an error in a change of 0.22 eV, against a bar of 0.40 and 0.17 for predicting no change", "a barrier's change between two nitrides or other such compounds on Si or Ge": "an error in a change of 0.36 eV, against a bar of 0.40 and 0.26 for predicting no change"}}, "notes": ["arsenic's chemical potential is against its layers as r²SCAN relaxed them, which lie much further apart than in grey arsenic", "every interface is clean and at 0 K; the search lets the outer 3 to 4 Å of each crystal mix, which for a reactive metal can take up most or all of the contact, as that may be only 11 Å thick", "the search is short and can miss the lowest arrangement, and the barriers have no image lowering or band bending", "VASP supplied the band edges' small steps from the k-mesh to the true extrema, and the spin–orbit shift", "the k-mesh is shifted to leave out the zone's centre, so states at a band's very edge aren't sampled; a negative barrier means that the Fermi level lies in the band, and its size is rough"], "caution": "Some of these results are doubtful; see the notes after them.", "electron_barrier_eV": 0.34, "hole_barrier_eV": 0.89, "hse06_band_gap_eV": 1.23, "interface_energy_J_per_m2": 1.38, "values_are": "means over the cells", "cells_without_a_result": 0, "barrier_standard_error_eV": 0.1, "barrier_standard_error_is": "from these cells' scatter", "chemical_potentials_against_the_elements_eV": {"Ga": -0.45, "As": -0.45, "Ru": 0.0}, "cells": [{"contact_face": "(0001)", "contact_strains_percent": [2.2, -4.2], "area_angstrom2": 68.2, "formula": "As39Ga42Ru74", "electron_barrier_eV": 0.1, "hole_barrier_eV": 1.12, "interface_energy_J_per_m2": 1.32, "k_mesh": [4, 4, 1], "largest_force_eV_per_angstrom": 0.038, "relaxation_settled": true, "thickest_mixed_layer_angstrom": 0.4, "contact_atoms": 74, "contact_atoms_over_3.6_angstrom_from_the_semiconductors": 45, "structure_from_the_learned_potential": {"lattice_angstrom": [[4.01, 5.671, 0.0], [-8.019, 5.671, 0.0], [3.412, -0.602, 41.268]], "species": ["Ru", "Ru", "Ru", "Ru", "Ru", "Ru", "Ru", "Ru", "Ru", "Ru", "Ru", "Ga", "Ru", "Ru", "Ru", "Ga", "Ru", "Ru", "Ru", "Ru", "Ru", "Ru", "As", "Ga", "As", "Ga", "As", "Ga", "As", "As", "Ga", "As", "Ga", "Ga", "Ga", "Ga", "Ga", "As", "As", "As", "Ga", "As", "Ga", "As", "Ga", "As", "Ga", "As", "Ga", "As", "Ga", "As", "Ga", "As", "Ga", "As", "Ga", "As", "Ga", "As", "Ga", "As", "Ga", "As", "Ga", "As", "Ga", "As", "Ga", "As", "Ga", "As", "Ga", "As", "Ga", "As", "Ga", "As", "Ga", "As", "Ga", "As", "As", "As", "As", "Ga", "Ga", "Ga", "Ga", "Ga", "Ga", "As", "As", "As", "Ga", "Ga", "As", "As", "As", "Ga", "Ru", "Ru", "Ru", "Ru", "Ru", "Ru", "Ru", "Ru", "Ga", "Ru", "Ru", "Ru", "Ru", "Ru", "Ru", "Ru", "Ru", "Ru", "Ru", "Ru", "Ru", "Ru", "Ru", "Ru", "Ru", "Ru", "Ru", "Ru", "Ru", "Ru", "Ru", "Ru", "Ru", "Ru", "Ru", "Ru", "Ru", "Ru", "Ru", "Ru", "Ru", "Ru", "Ru", "Ru", "Ru", "Ru", "Ru", "Ru", "Ru", "Ru", "Ru", "Ru", "Ru", "Ru", "Ru"], "cartesian_positions_angstrom": [[-4.477, 6.657, -16.426], [-4.827, 9.248, -16.393], [0.94, 2.014, -16.386], [-1.932, 5.613, -16.392], [-2.288, 8.191, -16.375], [0.224, 7.188, -16.395], [2.796, 6.103, -16.334], [-4.125, 4.113, -16.322], [-1.564, 3.04, -16.322], [0.612, 4.574, -16.322], [-6.671, 5.106, -16.259], [-5.502, 7.935, -14.348], [1.755, 7.287, -14.328], [-0.366, 5.801, -14.288], [-0.698, 8.368, -14.224], [-2.859, 6.752, -14.178], [-7.741, 6.239, -14.182], [-0.074, 3.159, -14.164], [-2.577, 4.223, -14.178], [-5.096, 5.395, -14.119], [-3.256, 9.306, -14.119], [2.131, 4.76, -13.986], [0.368, 4.684, -12.293], [-6.226, 6.676, -12.28], [-4.235, 10.445, -12.218], [-1.636, 2.714, -12.203], [-4.08, 4.241, -12.193], [-2.125, 8.365, -12.111], [-2.06, 7.039, -10.08], [2.056, 7.24, -10.036], [0.066, 5.78, -10.087], [-5.975, 7.016, -9.94], [-4.013, 5.538, -9.997], [-4.05, 11.384, -9.902], [-2.009, 8.454, -8.035], [-1.976, 2.876, -7.974], [-6.036, 8.562, -7.974], [0.007, 4.318, -8.083], [-4.008, 9.884, -8.009], [-4.013, 4.194, -7.987], [-4.01, 5.671, -6.015], [-2.005, 7.088, -6.015], [0.0, 0.0, -6.015], [-6.015, 7.088, -6.015], [0.0, 5.671, -6.015], [-2.005, 1.418, -6.015], [-2.005, 8.506, -4.01], [-4.01, 4.253, -4.01], [2.005, 2.835, -4.01], [-4.01, 9.924, -4.01], [-2.005, 2.835, -4.01], [0.0, 4.253, -4.01], [-4.01, 5.671, -2.005], [-2.005, 7.088, -2.005], [0.0, 0.0, -2.005], [-6.015, 7.088, -2.005], [0.0, 5.671, -2.005], [-2.005, 1.418, -2.005], [-2.005, 8.506, 0.0], [-4.01, 4.253, 0.0], [2.005, 2.835, 0.0], [-4.01, 9.924, 0.0], [-2.005, 2.835, 0.0], [0.0, 4.253, 0.0], [-4.01, 5.671, 2.005], [-2.005, 7.088, 2.005], [0.0, 0.0, 2.005], [-6.015, 7.088, 2.005], [0.0, 5.671, 2.005], [-2.005, 1.418, 2.005], [-2.005, 8.506, 4.01], [-4.01, 4.253, 4.01], [2.005, 2.835, 4.01], [-4.01, 9.924, 4.01], [-2.005, 2.835, 4.01], [0.0, 4.253, 4.01], [-4.01, 5.671, 6.015], [-2.005, 7.088, 6.015], [0.0, 0.0, 6.015], [-6.015, 7.088, 6.015], [0.0, 5.671, 6.015], [-2.005, 1.418, 6.015], [-0.012, 4.218, 8.012], [-4.032, 9.881, 8.021], [-3.99, 4.296, 8.058], [-1.989, 8.549, 7.985], [-2.02, 2.852, 7.989], [-6.031, 8.47, 8.019], [-0.015, 5.688, 9.938], [-3.94, 5.779, 10.028], [-4.038, 11.198, 10.07], [2.027, 7.023, 9.959], [-6.077, 7.006, 10.033], [-1.937, 7.232, 10.058], [-1.581, 8.615, 12.068], [-6.217, 8.027, 12.21], [-0.01, 4.768, 12.24], [-3.468, 4.761, 12.239], [-4.072, 9.866, 12.244], [1.456, 7.494, 12.241], [-1.725, 4.685, 13.951], [-3.923, 3.087, 13.959], [-2.466, 9.807, 14.124], [-4.656, 8.258, 14.167], [0.835, 3.598, 14.189], [0.544, 6.17, 14.186], [-4.334, 5.746, 14.235], [3.019, 5.236, 14.25], [-2.101, 7.186, 14.241], [-6.855, 6.672, 14.278], [-1.302, 2.084, 14.313], [-3.276, 4.509, 16.254], [-3.995, 9.652, 16.296], [-6.167, 8.098, 16.299], [1.081, 7.623, 16.29], [1.462, 5.017, 16.318], [-5.83, 5.51, 16.326], [-1.061, 6.036, 16.312], [-0.724, 3.507, 16.324], [-1.424, 8.623, 16.325], [-0.338, 0.898, 16.376], [-3.658, 7.094, 16.369], [-2.064, 7.231, 18.445], [-2.437, 9.801, 18.472], [3.03, 5.165, 18.48], [0.473, 6.207, 18.458], [-4.26, 5.681, 18.47], [-6.805, 6.712, 18.487], [-1.356, 2.085, 18.473], [-3.896, 3.12, 18.456], [-4.633, 8.269, 18.481], [0.843, 3.616, 18.468], [-1.723, 4.66, 18.455], [-1.082, 6.051, 20.607], [-1.44, 8.623, 20.618], [-3.991, 9.656, 20.615], [1.47, 5.018, 20.607], [-3.266, 4.506, 20.619], [-5.815, 5.529, 20.62], [-0.353, 0.898, 20.622], [1.099, 7.599, 20.606], [-3.633, 7.079, 20.615], [-6.185, 8.111, 20.622], [-0.718, 3.48, 20.61], [-2.079, 7.237, 22.777], [-2.44, 9.81, 22.773], [3.033, 5.163, 22.758], [0.49, 6.2, 22.764], [-4.264, 5.677, 22.772], [-6.805, 6.712, 22.764], [-1.352, 2.096, 22.752], [-3.882, 3.114, 22.77], [-4.629, 8.265, 22.763], [0.839, 3.614, 22.76], [-1.713, 4.658, 22.769]]}, "structure_relaxed_in_r2scan": {"lattice_angstrom": [[4.01, 5.671, 0.0], [-8.019, 5.671, 0.0], [3.411, -0.598, 41.236]], "species": ["Ru", "Ru", "Ru", "Ru", "Ru", "Ru", "Ru", "Ru", "Ru", "Ru", "Ru", "Ga", "Ru", "Ru", "Ru", "Ga", "Ru", "Ru", "Ru", "Ru", "Ru", "Ru", "As", "Ga", "As", "Ga", "As", "Ga", "As", "As", "Ga", "As", "Ga", "Ga", "Ga", "Ga", "Ga", "As", "As", "As", "Ga", "As", "Ga", "As", "Ga", "As", "Ga", "As", "Ga", "As", "Ga", "As", "Ga", "As", "Ga", "As", "Ga", "As", "Ga", "As", "Ga", "As", "Ga", "As", "Ga", "As", "Ga", "As", "Ga", "As", "Ga", "As", "Ga", "As", "Ga", "As", "Ga", "As", "Ga", "As", "Ga", "As", "As", "As", "As", "Ga", "Ga", "Ga", "Ga", "Ga", "Ga", "As", "As", "As", "Ga", "Ga", "As", "As", "As", "Ga", "Ru", "Ru", "Ru", "Ru", "Ru", "Ru", "Ru", "Ru", "Ga", "Ru", "Ru", "Ru", "Ru", "Ru", "Ru", "Ru", "Ru", "Ru", "Ru", "Ru", "Ru", "Ru", "Ru", "Ru", "Ru", "Ru", "Ru", "Ru", "Ru", "Ru", "Ru", "Ru", "Ru", "Ru", "Ru", "Ru", "Ru", "Ru", "Ru", "Ru", "Ru", "Ru", "Ru", "Ru", "Ru", "Ru", "Ru", "Ru", "Ru", "Ru", "Ru", "Ru", "Ru", "Ru", "Ru"], "cartesian_positions_angstrom": [[-4.48, 6.647, -16.432], [-4.822, 9.244, -16.396], [0.941, 2.019, -16.393], [-1.942, 5.613, -16.38], [-2.301, 8.198, -16.374], [0.229, 7.187, -16.368], [2.771, 6.106, -16.34], [-4.147, 4.118, -16.317], [-1.576, 3.029, -16.323], [0.596, 4.572, -16.335], [-6.657, 5.104, -16.264], [-5.478, 7.928, -14.375], [1.751, 7.296, -14.314], [-0.378, 5.787, -14.284], [-0.695, 8.346, -14.231], [-2.883, 6.752, -14.187], [-7.758, 6.227, -14.227], [-0.071, 3.13, -14.15], [-2.582, 4.216, -14.18], [-5.134, 5.398, -14.093], [-3.225, 9.313, -14.112], [2.127, 4.769, -13.995], [0.332, 4.69, -12.287], [-6.303, 6.805, -12.318], [-4.241, 10.447, -12.228], [-1.682, 2.672, -12.193], [-4.077, 4.297, -12.146], [-2.073, 8.387, -12.1], [-2.033, 7.058, -10.059], [2.055, 7.227, -10.013], [0.07, 5.764, -10.077], [-5.989, 7.005, -9.947], [-3.995, 5.569, -10.002], [-4.05, 11.364, -9.904], [-1.998, 8.466, -8.039], [-1.976, 2.883, -7.978], [-6.043, 8.538, -8.0], [0.013, 4.316, -8.059], [-4.013, 9.875, -7.992], [-4.009, 4.22, -7.984], [-4.01, 5.671, -6.015], [-2.005, 7.088, -6.015], [0.0, 0.0, -6.015], [-6.015, 7.088, -6.015], [0.0, 5.671, -6.015], [-2.005, 1.418, -6.015], [-2.005, 8.506, -4.01], [-4.01, 4.253, -4.01], [2.005, 2.835, -4.01], [-4.01, 9.924, -4.01], [-2.005, 2.835, -4.01], [0.0, 4.253, -4.01], [-4.01, 5.671, -2.005], [-2.005, 7.088, -2.005], [0.0, 0.0, -2.005], [-6.015, 7.088, -2.005], [0.0, 5.671, -2.005], [-2.005, 1.418, -2.005], [-2.005, 8.506, 0.0], [-4.01, 4.253, 0.0], [2.005, 2.835, 0.0], [-4.01, 9.924, 0.0], [-2.005, 2.835, 0.0], [0.0, 4.253, 0.0], [-4.01, 5.671, 2.005], [-2.005, 7.088, 2.005], [0.0, 0.0, 2.005], [-6.015, 7.088, 2.005], [0.0, 5.671, 2.005], [-2.005, 1.418, 2.005], [-2.005, 8.506, 4.01], [-4.01, 4.253, 4.01], [2.005, 2.835, 4.01], [-4.01, 9.924, 4.01], [-2.005, 2.835, 4.01], [0.0, 4.253, 4.01], [-4.01, 5.671, 6.015], [-2.005, 7.088, 6.015], [0.0, 0.0, 6.015], [-6.015, 7.088, 6.015], [0.0, 5.671, 6.015], [-2.005, 1.418, 6.015], [-0.024, 4.213, 7.992], [-4.024, 9.89, 8.003], [-3.992, 4.298, 8.044], [-1.986, 8.541, 8.001], [-2.03, 2.841, 8.0], [-6.029, 8.482, 8.021], [-0.038, 5.675, 9.932], [-3.95, 5.771, 10.031], [-4.032, 11.203, 10.063], [2.005, 7.002, 9.931], [-6.071, 7.019, 10.0], [-1.95, 7.232, 10.063], [-1.628, 8.668, 12.079], [-6.218, 7.95, 12.223], [0.022, 4.75, 12.24], [-3.466, 4.75, 12.226], [-4.046, 9.889, 12.215], [1.494, 7.513, 12.224], [-1.699, 4.657, 13.954], [-3.932, 3.071, 13.969], [-2.462, 9.824, 14.198], [-4.66, 8.274, 14.17], [0.871, 3.615, 14.223], [0.546, 6.153, 14.202], [-4.314, 5.724, 14.243], [3.032, 5.229, 14.242], [-2.09, 7.173, 14.243], [-6.807, 6.669, 14.279], [-1.349, 2.088, 14.295], [-3.27, 4.514, 16.296], [-4.007, 9.665, 16.308], [-6.162, 8.095, 16.312], [1.085, 7.63, 16.267], [1.484, 5.029, 16.315], [-5.812, 5.515, 16.342], [-1.066, 6.04, 16.335], [-0.731, 3.504, 16.313], [-1.421, 8.617, 16.328], [-0.344, 0.91, 16.359], [-3.637, 7.103, 16.359], [-2.059, 7.248, 18.45], [-2.432, 9.816, 18.475], [3.031, 5.181, 18.445], [0.49, 6.218, 18.458], [-4.248, 5.692, 18.453], [-6.804, 6.728, 18.455], [-1.355, 2.097, 18.464], [-3.887, 3.126, 18.44], [-4.624, 8.28, 18.469], [0.844, 3.631, 18.434], [-1.722, 4.666, 18.448], [-1.07, 6.06, 20.606], [-1.437, 8.637, 20.615], [-3.988, 9.669, 20.603], [1.481, 5.028, 20.601], [-3.254, 4.524, 20.614], [-5.813, 5.535, 20.609], [-0.354, 0.907, 20.629], [1.115, 7.608, 20.596], [-3.632, 7.094, 20.603], [-6.18, 8.123, 20.598], [-0.707, 3.489, 20.598], [-2.079, 7.25, 22.742], [-2.449, 9.832, 22.771], [3.038, 5.176, 22.752], [0.505, 6.213, 22.752], [-4.264, 5.69, 22.764], [-6.804, 6.728, 22.761], [-1.343, 2.107, 22.763], [-3.881, 3.132, 22.754], [-4.637, 8.28, 22.752], [0.84, 3.628, 22.749], [-1.714, 4.669, 22.74]]}}, {"contact_face": "(0001)", "contact_strains_percent": [-1.1, -3.1], "area_angstrom2": 90.9, "formula": "As57Ga57Ru118", "electron_barrier_eV": 0.32, "hole_barrier_eV": 0.9, "interface_energy_J_per_m2": 1.38, "rough_electron_barriers_at_the_semiconductors_upper_and_lower_faces_from_the_field_in_its_middle_eV": [0.17, 0.47], "k_mesh": [4, 2, 1], "largest_force_eV_per_angstrom": 0.041, "relaxation_settled": true, "thickest_mixed_layer_angstrom": 0.5, "contact_atoms": 118, "contact_atoms_over_3.6_angstrom_from_the_semiconductors": 84, "structure_from_the_learned_potential": {"lattice_angstrom": [[-8.019, 0.0, 0.0], [-4.01, -11.341, 0.0], [2.659, -2.616, 45.595]], "species": ["Ru", "Ru", "Ru", "Ru", "Ru", "Ru", "Ru", "Ru", "Ru", "Ru", "Ru", "Ru", "Ru", "Ru", "Ru", "Ru", "Ru", "Ru", "Ru", "Ru", "Ru", "Ga", "Ru", "Ru", "Ru", "Ru", "Ru", "Ga", "Ru", "Ru", "As", "As", "Ga", "As", "As", "Ga", "Ga", "As", "As", "Ga", "As", "Ga", "As", "Ga", "Ga", "Ga", "Ga", "Ga", "Ga", "As", "As", "As", "As", "Ga", "As", "Ga", "As", "Ga", "As", "Ga", "As", "Ga", "As", "Ga", "As", "Ga", "As", "Ga", "As", "Ga", "As", "Ga", "As", "Ga", "As", "Ga", "As", "Ga", "As", "Ga", "As", "Ga", "As", "Ga", "As", "Ga", "As", "Ga", "As", "Ga", "As", "Ga", "As", "Ga", "As", "Ga", "As", "Ga", "As", "Ga", "As", "Ga", "As", "Ga", "As", "Ga", "As", "Ga", "As", "As", "As", "As", "As", "Ga", "Ga", "Ga", "Ga", "Ga", "Ga", "Ga", "Ga", "As", "As", "As", "As", "As", "As", "Ga", "Ga", "As", "As", "Ga", "Ga", "Ga", "Ga", "Ga", "Ga", "As", "As", "As", "As", "As", "Ru", "Ru", "Ru", "Ru", "Ru", "Ru", "Ru", "Ru", "Ru", "Ru", "Ru", "Ru", "Ru", "Ru", "Ru", "Ru", "Ru", "Ru", "Ru", "Ru", "Ru", "Ru", "Ru", "Ru", "Ru", "Ru", "Ru", "Ru", "Ru", "Ru", "Ru", "Ru", "Ru", "Ru", "Ru", "Ru", "Ru", "Ru", "Ru", "Ru", "Ru", "Ru", "Ru", "Ru", "Ru", "Ru", "Ru", "Ru", "Ru", "Ru", "Ru", "Ru", "Ru", "Ru", "Ru", "Ru", "Ru", "Ru", "Ru", "Ru", "Ru", "Ru", "Ru", "Ru", "Ru", "Ru", "Ru", "Ru", "Ru", "Ru", "Ru", "Ru", "Ru", "Ru", "Ru", "Ru", "Ru", "Ru", "Ru", "Ru", "Ru", "Ru", "Ru", "Ru", "Ru", "Ru", "Ru", "Ru", "Ru", "Ru"], "cartesian_positions_angstrom": [[-11.354, -10.408, -16.442], [-8.68, -10.413, -16.441], [-6.0, -1.348, -16.4], [-4.677, -8.129, -16.363], [-4.672, -3.584, -16.353], [-7.33, -3.583, -16.351], [-6.006, -10.398, -16.36], [-10.022, -8.147, -16.376], [-7.309, -8.126, -16.331], [-8.665, -5.861, -16.318], [-3.347, -5.873, -16.305], [-3.309, -1.33, -16.304], [-6.004, -5.883, -16.293], [-0.664, -1.319, -16.288], [-1.994, -3.593, -16.271], [-9.983, -9.725, -14.348], [-7.446, -9.67, -14.31], [-2.003, -5.14, -14.231], [-4.687, -0.572, -14.287], [-8.671, -7.403, -14.234], [-7.269, -0.568, -14.255], [-4.606, -9.653, -14.203], [-4.662, -5.142, -14.214], [-7.341, -5.135, -14.213], [-3.312, -7.422, -14.182], [-8.645, -2.853, -14.138], [-3.351, -2.843, -14.127], [-6.003, -2.876, -14.024], [-1.972, -0.448, -13.896], [-6.02, -7.42, -13.659], [-8.378, -1.258, -12.228], [-3.6, -1.209, -12.233], [-9.951, -8.414, -12.228], [-4.292, -6.498, -12.194], [-7.751, -6.498, -12.189], [-1.993, -3.556, -12.145], [-6.331, -9.356, -12.158], [-6.009, -3.965, -10.214], [-10.002, -9.888, -10.174], [-7.989, -0.048, -10.041], [-2.002, -4.343, -9.898], [-4.004, -0.064, -10.004], [-6.001, -10.004, -9.899], [-4.17, -5.525, -9.894], [-7.851, -5.514, -9.886], [-6.018, -2.914, -8.043], [-10.022, -8.539, -8.066], [-2.0, -2.784, -7.993], [-6.015, -8.468, -7.967], [-4.008, -7.102, -8.031], [-8.02, -7.1, -8.032], [-7.979, -1.427, -8.018], [-4.049, -1.447, -8.001], [-8.019, -5.671, -6.015], [-10.024, -9.924, -6.015], [-4.01, -5.671, -6.015], [-6.015, -9.924, -6.015], [-4.01, 0.0, -6.015], [-6.015, -4.253, -6.015], [0.0, 0.0, -6.015], [-2.005, -4.253, -6.015], [-6.015, -2.835, -4.01], [-8.019, -7.088, -4.01], [-2.005, -2.835, -4.01], [-4.01, -7.088, -4.01], [-6.015, -8.506, -4.01], [-4.01, -1.418, -4.01], [-10.024, -8.506, -4.01], [-8.019, -1.418, -4.01], [-4.01, 0.0, -2.005], [-6.015, -4.253, -2.005], [0.0, 0.0, -2.005], [-2.005, -4.253, -2.005], [-4.01, -5.671, -2.005], [-6.015, -9.924, -2.005], [-8.019, -5.671, -2.005], [-10.024, -9.924, -2.005], [-6.015, -8.506, 0.0], [-4.01, -1.418, 0.0], [-10.024, -8.506, 0.0], [-8.019, -1.418, 0.0], [-2.005, -2.835, 0.0], [-4.01, -7.088, 0.0], [-6.015, -2.835, 0.0], [-8.019, -7.088, 0.0], [-4.01, -5.671, 2.005], [-6.015, -9.924, 2.005], [-8.019, -5.671, 2.005], [-10.024, -9.924, 2.005], [0.0, 0.0, 2.005], [-2.005, -4.253, 2.005], [-4.01, 0.0, 2.005], [-6.015, -4.253, 2.005], [-2.005, -2.835, 4.01], [-4.01, -7.088, 4.01], [-6.015, -2.835, 4.01], [-8.019, -7.088, 4.01], [-10.024, -8.506, 4.01], [-8.019, -1.418, 4.01], [-6.015, -8.506, 4.01], [-4.01, -1.418, 4.01], [0.0, 0.0, 6.015], [-2.005, -4.253, 6.015], [-4.01, 0.0, 6.015], [-6.015, -4.253, 6.015], [-8.019, -5.671, 6.015], [-10.024, -9.924, 6.015], [-4.01, -5.671, 6.015], [-6.015, -9.924, 6.015], [-4.004, -1.457, 8.006], [-8.029, -1.457, 8.007], [-8.019, -7.075, 8.035], [-4.014, -7.075, 8.035], [-6.017, -8.476, 7.992], [-10.027, -8.489, 8.002], [-2.006, -2.869, 8.015], [-6.016, -2.875, 8.052], [-3.957, 0.05, 9.908], [-8.081, 0.05, 9.909], [-8.013, -5.693, 10.061], [-4.024, -5.692, 10.062], [-10.028, -10.008, 9.944], [-6.018, -9.856, 10.026], [-2.009, -4.318, 10.039], [-6.019, -4.265, 10.14], [-3.942, -1.332, 11.905], [-8.086, -1.331, 11.908], [-10.025, -8.675, 11.945], [-2.005, -2.829, 11.946], [-3.958, -7.219, 12.007], [-8.073, -7.217, 12.007], [-6.015, -2.621, 11.98], [-6.017, -8.567, 12.141], [-3.622, -0.735, 14.237], [-0.395, -0.731, 14.238], [-8.583, -6.609, 14.301], [-3.459, -6.6, 14.3], [-6.021, -9.823, 14.368], [-2.01, -3.499, 14.366], [-10.033, -9.334, 14.38], [-6.02, -5.509, 14.45], [-6.021, -2.508, 14.466], [-2.01, -1.681, 16.007], [-3.355, -8.472, 16.271], [-8.684, -8.474, 16.273], [-10.03, -6.188, 16.321], [-4.686, -10.707, 16.31], [-7.353, -10.708, 16.311], [-7.35, -1.678, 16.323], [-4.69, -1.679, 16.323], [-6.019, -3.956, 16.347], [-10.029, -10.76, 16.334], [-3.345, -3.956, 16.355], [-8.695, -3.955, 16.356], [-7.351, -6.218, 16.4], [-4.69, -6.218, 16.401], [-6.018, -8.454, 16.4], [-10.029, -7.74, 18.384], [-2.01, -3.174, 18.396], [-11.361, -10.005, 18.417], [-8.697, -10.006, 18.417], [-0.691, -0.929, 18.425], [-3.328, -0.929, 18.426], [-6.019, -9.994, 18.448], [-6.019, -0.942, 18.452], [-7.361, -3.197, 18.462], [-4.678, -3.198, 18.464], [-8.695, -5.467, 18.477], [-3.344, -5.467, 18.478], [-7.364, -7.734, 18.492], [-4.675, -7.734, 18.493], [-6.02, -5.472, 18.538], [-4.678, -10.749, 20.602], [-7.36, -10.749, 20.603], [-2.009, -1.673, 20.604], [-10.029, -10.749, 20.611], [-4.674, -1.671, 20.61], [-3.335, -3.939, 20.619], [-7.365, -1.671, 20.61], [-6.019, -3.938, 20.633], [-4.675, -6.213, 20.646], [-8.703, -3.939, 20.62], [-7.363, -6.214, 20.646], [-6.019, -8.483, 20.638], [-10.028, -6.222, 20.629], [-8.702, -8.484, 20.621], [-3.336, -8.484, 20.621], [-0.672, -0.928, 22.768], [-3.344, -0.929, 22.768], [-2.006, -3.197, 22.771], [-6.02, -0.932, 22.766], [-4.68, -3.2, 22.77], [-3.341, -5.467, 22.785], [-7.358, -3.199, 22.77], [-6.02, -5.468, 22.793], [-4.679, -7.739, 22.786], [-8.692, -5.467, 22.785], [-7.358, -7.74, 22.787], [-6.018, -10.006, 22.769], [-10.027, -7.737, 22.781], [-8.692, -10.004, 22.77], [-11.364, -10.004, 22.769], [-4.679, -10.746, 24.927], [-7.355, -10.744, 24.925], [-2.004, -1.678, 24.918], [-10.029, -10.748, 24.918], [-4.687, -1.678, 24.915], [-3.343, -3.945, 24.925], [-7.355, -1.68, 24.922], [-6.021, -3.946, 24.94], [-4.684, -6.214, 24.938], [-8.686, -3.948, 24.936], [-7.355, -6.216, 24.95], [-6.018, -8.482, 24.948], [-10.024, -6.214, 24.938], [-8.692, -8.481, 24.946], [-3.343, -8.478, 24.94], [-0.662, -0.925, 27.069], [-3.348, -0.932, 27.046], [-1.994, -3.215, 27.076], [-6.03, -0.926, 27.087], [-4.69, -3.212, 27.077], [-3.344, -5.476, 27.09], [-7.351, -3.202, 27.101], [-6.023, -5.466, 27.112], [-4.676, -7.737, 27.106], [-8.682, -5.468, 27.11], [-7.355, -7.738, 27.11], [-6.01, -10.004, 27.095], [-10.03, -7.736, 27.108], [-8.699, -10.002, 27.092], [-11.36, -9.996, 27.086]]}, "structure_relaxed_in_r2scan": {"lattice_angstrom": [[-8.019, 0.0, 0.0], [-4.01, -11.341, 0.0], [2.648, -2.599, 45.59]], "species": ["Ru", "Ru", "Ru", "Ru", "Ru", "Ru", "Ru", "Ru", "Ru", "Ru", "Ru", "Ru", "Ru", "Ru", "Ru", "Ru", "Ru", "Ru", "Ru", "Ru", "Ru", "Ga", "Ru", "Ru", "Ru", "Ru", "Ru", "Ga", "Ru", "Ru", "As", "As", "Ga", "As", "As", "Ga", "Ga", "As", "As", "Ga", "As", "Ga", "As", "Ga", "Ga", "Ga", "Ga", "Ga", "Ga", "As", "As", "As", "As", "Ga", "As", "Ga", "As", "Ga", "As", "Ga", "As", "Ga", "As", "Ga", "As", "Ga", "As", "Ga", "As", "Ga", "As", "Ga", "As", "Ga", "As", "Ga", "As", "Ga", "As", "Ga", "As", "Ga", "As", "Ga", "As", "Ga", "As", "Ga", "As", "Ga", "As", "Ga", "As", "Ga", "As", "Ga", "As", "Ga", "As", "Ga", "As", "Ga", "As", "Ga", "As", "Ga", "As", "Ga", "As", "As", "As", "As", "As", "Ga", "Ga", "Ga", "Ga", "Ga", "Ga", "Ga", "Ga", "As", "As", "As", "As", "As", "As", "Ga", "Ga", "As", "As", "Ga", "Ga", "Ga", "Ga", "Ga", "Ga", "As", "As", "As", "As", "As", "Ru", "Ru", "Ru", "Ru", "Ru", "Ru", "Ru", "Ru", "Ru", "Ru", "Ru", "Ru", "Ru", "Ru", "Ru", "Ru", "Ru", "Ru", "Ru", "Ru", "Ru", "Ru", "Ru", "Ru", "Ru", "Ru", "Ru", "Ru", "Ru", "Ru", "Ru", "Ru", "Ru", "Ru", "Ru", "Ru", "Ru", "Ru", "Ru", "Ru", "Ru", "Ru", "Ru", "Ru", "Ru", "Ru", "Ru", "Ru", "Ru", "Ru", "Ru", "Ru", "Ru", "Ru", "Ru", "Ru", "Ru", "Ru", "Ru", "Ru", "Ru", "Ru", "Ru", "Ru", "Ru", "Ru", "Ru", "Ru", "Ru", "Ru", "Ru", "Ru", "Ru", "Ru", "Ru", "Ru", "Ru", "Ru", "Ru", "Ru", "Ru", "Ru", "Ru", "Ru", "Ru", "Ru", "Ru", "Ru", "Ru", "Ru"], "cartesian_positions_angstrom": [[-11.357, -10.419, -16.433], [-8.673, -10.414, -16.424], [-5.998, -1.354, -16.405], [-4.663, -8.14, -16.39], [-4.664, -3.594, -16.377], [-7.331, -3.597, -16.375], [-6.01, -10.404, -16.367], [-10.019, -8.169, -16.37], [-7.309, -8.149, -16.321], [-8.665, -5.881, -16.331], [-3.332, -5.885, -16.319], [-3.315, -1.338, -16.311], [-5.995, -5.891, -16.28], [-0.658, -1.334, -16.288], [-1.987, -3.608, -16.289], [-9.988, -9.728, -14.322], [-7.42, -9.685, -14.274], [-2.002, -5.147, -14.224], [-4.696, -0.589, -14.263], [-8.683, -7.399, -14.239], [-7.284, -0.575, -14.254], [-4.626, -9.655, -14.207], [-4.631, -5.133, -14.228], [-7.364, -5.131, -14.229], [-3.306, -7.406, -14.203], [-8.652, -2.867, -14.159], [-3.322, -2.855, -14.172], [-6.0, -2.873, -14.083], [-1.974, -0.511, -14.0], [-6.024, -7.373, -13.747], [-8.413, -1.25, -12.236], [-3.577, -1.22, -12.232], [-9.92, -8.497, -12.214], [-4.302, -6.505, -12.209], [-7.754, -6.483, -12.194], [-2.021, -3.57, -12.141], [-6.417, -9.213, -12.128], [-6.01, -3.954, -10.208], [-10.004, -9.885, -10.135], [-8.003, -0.028, -10.064], [-2.007, -4.357, -9.89], [-4.005, -0.052, -10.012], [-6.015, -9.979, -9.91], [-4.183, -5.525, -9.902], [-7.844, -5.502, -9.877], [-6.022, -2.898, -8.049], [-10.024, -8.529, -8.058], [-2.0, -2.784, -8.007], [-6.015, -8.471, -7.969], [-4.013, -7.096, -8.028], [-8.015, -7.096, -8.024], [-7.985, -1.411, -8.023], [-4.047, -1.438, -7.999], [-8.019, -5.671, -6.015], [-10.024, -9.924, -6.015], [-4.01, -5.671, -6.015], [-6.015, -9.924, -6.015], [-4.01, 0.0, -6.015], [-6.015, -4.253, -6.015], [0.0, 0.0, -6.015], [-2.005, -4.253, -6.015], [-6.015, -2.835, -4.01], [-8.019, -7.088, -4.01], [-2.005, -2.835, -4.01], [-4.01, -7.088, -4.01], [-6.015, -8.506, -4.01], [-4.01, -1.418, -4.01], [-10.024, -8.506, -4.01], [-8.019, -1.418, -4.01], [-4.01, 0.0, -2.005], [-6.015, -4.253, -2.005], [0.0, 0.0, -2.005], [-2.005, -4.253, -2.005], [-4.01, -5.671, -2.005], [-6.015, -9.924, -2.005], [-8.019, -5.671, -2.005], [-10.024, -9.924, -2.005], [-6.015, -8.506, 0.0], [-4.01, -1.418, 0.0], [-10.024, -8.506, 0.0], [-8.019, -1.418, 0.0], [-2.005, -2.835, 0.0], [-4.01, -7.088, 0.0], [-6.015, -2.835, 0.0], [-8.019, -7.088, 0.0], [-4.01, -5.671, 2.005], [-6.015, -9.924, 2.005], [-8.019, -5.671, 2.005], [-10.024, -9.924, 2.005], [0.0, 0.0, 2.005], [-2.005, -4.253, 2.005], [-4.01, 0.0, 2.005], [-6.015, -4.253, 2.005], [-2.005, -2.835, 4.01], [-4.01, -7.088, 4.01], [-6.015, -2.835, 4.01], [-8.019, -7.088, 4.01], [-10.024, -8.506, 4.01], [-8.019, -1.418, 4.01], [-6.015, -8.506, 4.01], [-4.01, -1.418, 4.01], [0.0, 0.0, 6.015], [-2.005, -4.253, 6.015], [-4.01, 0.0, 6.015], [-6.015, -4.253, 6.015], [-8.019, -5.671, 6.015], [-10.024, -9.924, 6.015], [-4.01, -5.671, 6.015], [-6.015, -9.924, 6.015], [-4.001, -1.453, 8.0], [-8.03, -1.453, 8.0], [-8.017, -7.069, 8.03], [-4.012, -7.069, 8.031], [-6.015, -8.469, 7.994], [-10.025, -8.486, 8.011], [-2.005, -2.869, 8.024], [-6.015, -2.867, 8.056], [-3.948, 0.041, 9.922], [-8.082, 0.04, 9.922], [-8.008, -5.693, 10.071], [-4.023, -5.692, 10.072], [-10.025, -10.016, 9.93], [-6.015, -9.852, 10.006], [-2.005, -4.316, 10.029], [-6.016, -4.256, 10.125], [-3.934, -1.338, 11.915], [-8.096, -1.336, 11.917], [-10.026, -8.659, 11.916], [-2.004, -2.844, 11.951], [-3.961, -7.209, 12.008], [-8.07, -7.21, 12.007], [-6.015, -2.61, 11.967], [-6.016, -8.567, 12.123], [-3.616, -0.733, 14.259], [-0.395, -0.73, 14.262], [-8.611, -6.671, 14.323], [-3.419, -6.672, 14.324], [-6.012, -9.765, 14.344], [-2.005, -3.503, 14.369], [-10.025, -9.354, 14.368], [-6.017, -5.493, 14.44], [-6.013, -2.505, 14.475], [-2.007, -1.683, 16.064], [-3.331, -8.468, 16.324], [-8.704, -8.471, 16.314], [-10.024, -6.186, 16.36], [-4.69, -10.707, 16.323], [-7.343, -10.705, 16.312], [-7.331, -1.671, 16.358], [-4.698, -1.672, 16.362], [-6.02, -3.936, 16.379], [-10.03, -10.738, 16.356], [-3.339, -3.94, 16.363], [-8.695, -3.937, 16.372], [-7.346, -6.2, 16.385], [-4.687, -6.204, 16.383], [-6.018, -8.453, 16.384], [-10.026, -7.726, 18.425], [-2.011, -3.175, 18.447], [-11.366, -9.994, 18.43], [-8.686, -9.995, 18.422], [-0.693, -0.92, 18.417], [-3.319, -0.918, 18.416], [-6.018, -9.976, 18.459], [-6.018, -0.923, 18.47], [-7.366, -3.184, 18.471], [-4.666, -3.189, 18.465], [-8.691, -5.446, 18.467], [-3.346, -5.448, 18.477], [-7.359, -7.726, 18.472], [-4.676, -7.724, 18.47], [-6.02, -5.464, 18.523], [-4.673, -10.751, 20.587], [-7.355, -10.752, 20.596], [-2.004, -1.672, 20.6], [-10.022, -10.746, 20.578], [-4.668, -1.671, 20.601], [-3.335, -3.943, 20.624], [-7.361, -1.668, 20.598], [-6.015, -3.938, 20.608], [-4.671, -6.216, 20.607], [-8.69, -3.94, 20.622], [-7.359, -6.215, 20.617], [-6.014, -8.482, 20.625], [-10.022, -6.222, 20.601], [-8.691, -8.485, 20.613], [-3.339, -8.484, 20.609], [-0.667, -0.918, 22.761], [-3.347, -0.92, 22.767], [-2.006, -3.188, 22.773], [-6.019, -0.922, 22.788], [-4.681, -3.188, 22.747], [-3.345, -5.458, 22.806], [-7.356, -3.189, 22.77], [-6.019, -5.456, 22.796], [-4.678, -7.728, 22.769], [-8.693, -5.456, 22.776], [-7.355, -7.726, 22.776], [-6.015, -9.995, 22.778], [-10.028, -7.727, 22.775], [-8.691, -9.996, 22.769], [-11.362, -9.993, 22.785], [-4.679, -10.747, 24.933], [-7.354, -10.746, 24.931], [-2.005, -1.677, 24.906], [-10.028, -10.751, 24.912], [-4.684, -1.68, 24.92], [-3.337, -3.949, 24.923], [-7.357, -1.679, 24.939], [-6.022, -3.949, 24.949], [-4.685, -6.215, 24.922], [-8.686, -3.951, 24.941], [-7.353, -6.216, 24.939], [-6.017, -8.487, 24.946], [-10.023, -6.217, 24.924], [-8.688, -8.483, 24.94], [-3.349, -8.482, 24.943], [-0.675, -0.911, 27.075], [-3.349, -0.922, 27.075], [-2.003, -3.196, 27.085], [-6.032, -0.913, 27.083], [-4.694, -3.197, 27.058], [-3.35, -5.465, 27.101], [-7.358, -3.19, 27.111], [-6.033, -5.457, 27.118], [-4.682, -7.728, 27.1], [-8.69, -5.46, 27.101], [-7.363, -7.726, 27.13], [-6.019, -9.997, 27.119], [-10.035, -7.728, 27.094], [-8.704, -9.994, 27.087], [-11.374, -9.986, 27.106]]}}, {"contact_face": "(0001)", "contact_strains_percent": [2.2, -4.2], "area_angstrom2": 68.2, "formula": "As40Ga40Ru86", "electron_barrier_eV": 0.33, "hole_barrier_eV": 0.9, "interface_energy_J_per_m2": 1.35, "rough_electron_barriers_at_the_semiconductors_upper_and_lower_faces_from_the_field_in_its_middle_eV": [0.53, 0.12], "k_mesh": [4, 4, 1], "largest_force_eV_per_angstrom": 0.09, "relaxation_settled": true, "thickest_mixed_layer_angstrom": 0.2, "contact_atoms": 86, "contact_atoms_over_3.6_angstrom_from_the_semiconductors": 59, "structure_from_the_learned_potential": {"lattice_angstrom": [[4.01, 5.671, 0.0], [-8.019, 5.671, 0.0], [-0.156, 1.913, 43.481]], "species": ["Ru", "Ru", "Ru", "Ru", "Ru", "Ru", "Ru", "Ru", "Ru", "Ru", "Ru", "Ru", "Ru", "Ru", "Ru", "Ru", "Ru", "Ru", "Ru", "Ru", "Ru", "Ru", "As", "As", "As", "Ga", "Ga", "As", "Ga", "As", "As", "Ga", "Ga", "As", "Ga", "Ga", "Ga", "Ga", "As", "As", "As", "Ga", "As", "Ga", "As", "Ga", "As", "Ga", "As", "Ga", "As", "Ga", "As", "Ga", "As", "Ga", "As", "Ga", "As", "Ga", "As", "Ga", "As", "Ga", "As", "Ga", "As", "Ga", "As", "Ga", "As", "Ga", "As", "Ga", "As", "Ga", "As", "Ga", "As", "Ga", "As", "Ga", "As", "As", "As", "As", "Ga", "Ga", "Ga", "Ga", "Ga", "As", "Ga", "As", "As", "Ga", "As", "As", "Ga", "As", "Ru", "Ga", "Ru", "Ru", "Ru", "Ru", "Ru", "Ru", "Ga", "Ru", "Ru", "Ru", "Ru", "Ru", "Ru", "Ru", "Ru", "Ru", "Ru", "Ru", "Ru", "Ru", "Ru", "Ru", "Ru", "Ru", "Ru", "Ru", "Ru", "Ru", "Ru", "Ru", "Ru", "Ru", "Ru", "Ru", "Ru", "Ru", "Ru", "Ru", "Ru", "Ru", "Ru", "Ru", "Ru", "Ru", "Ru", "Ru", "Ru", "Ru", "Ru", "Ru", "Ru", "Ru", "Ru", "Ru", "Ru", "Ru", "Ru", "Ru", "Ru", "Ru", "Ru", "Ru", "Ru", "Ru"], "cartesian_positions_angstrom": [[-3.564, 8.745, -16.495], [-6.83, 5.665, -16.475], [-1.703, 6.672, -16.464], [-0.648, 2.056, -16.436], [-0.98, 9.266, -16.444], [2.632, 5.119, -16.425], [0.805, 7.217, -16.407], [0.123, 4.612, -16.39], [-4.262, 6.141, -16.422], [-6.113, 8.258, -16.392], [-2.471, 4.085, -16.378], [-2.092, 8.183, -14.428], [0.8, 1.465, -14.375], [-3.863, 10.256, -14.359], [-5.384, 5.118, -14.363], [-4.642, 7.645, -14.34], [-2.821, 5.624, -14.345], [2.263, 6.683, -14.333], [-1.003, 3.527, -14.317], [-0.285, 6.111, -14.272], [-3.58, 3.053, -13.923], [1.555, 4.089, -13.889], [-3.446, 8.698, -12.467], [3.073, 5.421, -12.416], [-4.03, 4.852, -12.364], [-6.07, 7.878, -12.274], [-1.059, 7.477, -12.272], [-0.15, 4.597, -12.267], [-1.972, 2.46, -12.169], [-6.057, 7.027, -10.021], [-1.89, 7.033, -9.996], [-3.976, 5.701, -10.058], [-4.136, 11.401, -10.022], [1.941, 7.196, -9.907], [0.05, 5.594, -9.932], [-5.997, 8.466, -8.011], [-1.976, 8.523, -8.023], [-2.032, 2.906, -7.928], [-4.018, 9.894, -8.084], [-4.014, 4.297, -8.043], [0.036, 4.191, -7.976], [-4.01, 5.671, -6.015], [-2.005, 7.088, -6.015], [0.0, 0.0, -6.015], [-6.015, 7.088, -6.015], [0.0, 5.671, -6.015], [-2.005, 1.418, -6.015], [-2.005, 8.506, -4.01], [-4.01, 4.253, -4.01], [2.005, 2.835, -4.01], [-4.01, 9.924, -4.01], [-2.005, 2.835, -4.01], [0.0, 4.253, -4.01], [-4.01, 5.671, -2.005], [-2.005, 7.088, -2.005], [0.0, 0.0, -2.005], [-6.015, 7.088, -2.005], [0.0, 5.671, -2.005], [-2.005, 1.418, -2.005], [-2.005, 8.506, 0.0], [-4.01, 4.253, 0.0], [2.005, 2.835, 0.0], [-4.01, 9.924, 0.0], [-2.005, 2.835, 0.0], [0.0, 4.253, 0.0], [-4.01, 5.671, 2.005], [-2.005, 7.088, 2.005], [0.0, 0.0, 2.005], [-6.015, 7.088, 2.005], [0.0, 5.671, 2.005], [-2.005, 1.418, 2.005], [-2.005, 8.506, 4.01], [-4.01, 4.253, 4.01], [2.005, 2.835, 4.01], [-4.01, 9.924, 4.01], [-2.005, 2.835, 4.01], [0.0, 4.253, 4.01], [-4.01, 5.671, 6.015], [-2.005, 7.088, 6.015], [0.0, 0.0, 6.015], [-6.015, 7.088, 6.015], [0.0, 5.671, 6.015], [-2.005, 1.418, 6.015], [-3.993, 4.198, 7.976], [-4.03, 9.872, 8.017], [0.01, 4.312, 8.069], [-1.959, 2.878, 7.975], [-6.049, 8.518, 8.014], [-2.009, 8.441, 8.056], [-3.836, 5.752, 9.818], [-0.101, 5.932, 9.942], [-6.073, 6.874, 9.91], [-4.133, 11.192, 10.064], [2.037, 7.179, 10.026], [-2.045, 7.36, 10.213], [-5.363, 7.135, 12.139], [-3.685, 4.908, 12.24], [-4.589, 9.905, 12.249], [-2.026, 2.579, 12.226], [0.09, 5.053, 12.258], [1.754, 4.568, 13.972], [-1.886, 8.52, 13.994], [-4.368, 8.179, 14.076], [-5.222, 5.481, 14.089], [-0.85, 3.933, 14.138], [-2.58, 6.002, 14.152], [-3.445, 3.428, 14.147], [-0.019, 6.523, 14.2], [1.036, 2.018, 14.18], [-3.631, 10.772, 14.259], [-1.441, 1.354, 14.272], [-1.164, 5.472, 16.275], [-3.728, 4.98, 16.267], [-4.81, 9.602, 16.279], [1.39, 5.971, 16.289], [-1.904, 2.876, 16.303], [-2.98, 7.548, 16.292], [0.65, 3.444, 16.305], [-5.524, 7.029, 16.3], [-0.458, 8.057, 16.346], [-2.238, 10.106, 16.364], [-0.066, 0.851, 16.397], [-0.058, 6.53, 18.453], [-0.793, 3.956, 18.448], [-1.527, 1.38, 18.478], [-1.887, 8.591, 18.455], [-2.613, 6.019, 18.449], [-3.344, 3.448, 18.449], [-3.707, 10.649, 18.46], [-4.429, 8.08, 18.448], [-5.159, 5.512, 18.449], [1.762, 4.474, 18.449], [1.045, 1.915, 18.44], [-1.168, 5.478, 20.594], [-1.897, 2.906, 20.604], [1.384, 5.992, 20.606], [-2.989, 7.537, 20.604], [-3.718, 4.961, 20.597], [-0.435, 8.054, 20.606], [-4.813, 9.598, 20.599], [-5.54, 7.028, 20.604], [-2.259, 10.118, 20.606], [0.652, 3.422, 20.606], [-0.07, 0.842, 20.605], [-0.062, 6.533, 22.749], [-0.795, 3.963, 22.761], [-1.522, 1.384, 22.748], [-1.879, 8.592, 22.75], [-2.61, 6.014, 22.749], [-3.342, 3.442, 22.754], [-3.708, 10.659, 22.747], [-4.431, 8.081, 22.752], [-5.162, 5.503, 22.744], [1.761, 4.477, 22.748], [1.033, 1.9, 22.744], [-1.171, 5.493, 24.914], [-1.9, 2.9, 24.911], [1.381, 5.991, 24.902], [-2.982, 7.524, 24.889], [-3.713, 4.961, 24.901], [-0.424, 8.044, 24.905], [-4.825, 9.597, 24.892], [-5.539, 7.019, 24.882], [-2.257, 10.117, 24.886], [0.658, 3.43, 24.888], [-0.084, 0.847, 24.888]]}, "structure_relaxed_in_r2scan": {"lattice_angstrom": [[4.01, 5.671, 0.0], [-8.019, 5.671, 0.0], [-0.166, 1.915, 43.455]], "species": ["Ru", "Ru", "Ru", "Ru", "Ru", "Ru", "Ru", "Ru", "Ru", "Ru", "Ru", "Ru", "Ru", "Ru", "Ru", "Ru", "Ru", "Ru", "Ru", "Ru", "Ru", "Ru", "As", "As", "As", "Ga", "Ga", "As", "Ga", "As", "As", "Ga", "Ga", "As", "Ga", "Ga", "Ga", "Ga", "As", "As", "As", "Ga", "As", "Ga", "As", "Ga", "As", "Ga", "As", "Ga", "As", "Ga", "As", "Ga", "As", "Ga", "As", "Ga", "As", "Ga", "As", "Ga", "As", "Ga", "As", "Ga", "As", "Ga", "As", "Ga", "As", "Ga", "As", "Ga", "As", "Ga", "As", "Ga", "As", "Ga", "As", "Ga", "As", "As", "As", "As", "Ga", "Ga", "Ga", "Ga", "Ga", "As", "Ga", "As", "As", "Ga", "As", "As", "Ga", "As", "Ru", "Ga", "Ru", "Ru", "Ru", "Ru", "Ru", "Ru", "Ga", "Ru", "Ru", "Ru", "Ru", "Ru", "Ru", "Ru", "Ru", "Ru", "Ru", "Ru", "Ru", "Ru", "Ru", "Ru", "Ru", "Ru", "Ru", "Ru", "Ru", "Ru", "Ru", "Ru", "Ru", "Ru", "Ru", "Ru", "Ru", "Ru", "Ru", "Ru", "Ru", "Ru", "Ru", "Ru", "Ru", "Ru", "Ru", "Ru", "Ru", "Ru", "Ru", "Ru", "Ru", "Ru", "Ru", "Ru", "Ru", "Ru", "Ru", "Ru", "Ru", "Ru", "Ru", "Ru", "Ru", "Ru"], "cartesian_positions_angstrom": [[-3.564, 8.738, -16.487], [-6.84, 5.666, -16.459], [-1.712, 6.663, -16.45], [-0.646, 2.041, -16.42], [-0.986, 9.264, -16.439], [2.622, 5.112, -16.429], [0.811, 7.183, -16.41], [0.111, 4.614, -16.394], [-4.267, 6.142, -16.425], [-6.128, 8.253, -16.393], [-2.468, 4.087, -16.371], [-2.114, 8.186, -14.433], [0.798, 1.461, -14.363], [-3.875, 10.249, -14.371], [-5.388, 5.121, -14.355], [-4.645, 7.656, -14.353], [-2.845, 5.639, -14.334], [2.268, 6.672, -14.332], [-0.999, 3.522, -14.323], [-0.287, 6.105, -14.27], [-3.586, 3.07, -13.987], [1.555, 4.071, -13.887], [-3.466, 8.713, -12.441], [3.104, 5.434, -12.412], [-4.034, 4.829, -12.366], [-6.07, 7.847, -12.274], [-1.069, 7.478, -12.295], [-0.142, 4.623, -12.253], [-2.002, 2.439, -12.197], [-6.046, 7.027, -10.005], [-1.886, 7.032, -9.996], [-3.965, 5.7, -10.047], [-4.131, 11.407, -10.008], [1.938, 7.207, -9.914], [0.058, 5.588, -9.917], [-5.991, 8.465, -8.015], [-1.976, 8.514, -8.036], [-2.033, 2.905, -7.938], [-4.015, 9.901, -8.061], [-4.016, 4.296, -8.026], [0.04, 4.189, -7.957], [-4.01, 5.671, -6.015], [-2.005, 7.088, -6.015], [0.0, 0.0, -6.015], [-6.015, 7.088, -6.015], [0.0, 5.671, -6.015], [-2.005, 1.418, -6.015], [-2.005, 8.506, -4.01], [-4.01, 4.253, -4.01], [2.005, 2.835, -4.01], [-4.01, 9.924, -4.01], [-2.005, 2.835, -4.01], [0.0, 4.253, -4.01], [-4.01, 5.671, -2.005], [-2.005, 7.088, -2.005], [0.0, 0.0, -2.005], [-6.015, 7.088, -2.005], [0.0, 5.671, -2.005], [-2.005, 1.418, -2.005], [-2.005, 8.506, 0.0], [-4.01, 4.253, 0.0], [2.005, 2.835, 0.0], [-4.01, 9.924, 0.0], [-2.005, 2.835, 0.0], [0.0, 4.253, 0.0], [-4.01, 5.671, 2.005], [-2.005, 7.088, 2.005], [0.0, 0.0, 2.005], [-6.015, 7.088, 2.005], [0.0, 5.671, 2.005], [-2.005, 1.418, 2.005], [-2.005, 8.506, 4.01], [-4.01, 4.253, 4.01], [2.005, 2.835, 4.01], [-4.01, 9.924, 4.01], [-2.005, 2.835, 4.01], [0.0, 4.253, 4.01], [-4.01, 5.671, 6.015], [-2.005, 7.088, 6.015], [0.0, 0.0, 6.015], [-6.015, 7.088, 6.015], [0.0, 5.671, 6.015], [-2.005, 1.418, 6.015], [-3.998, 4.2, 7.966], [-4.029, 9.873, 7.996], [0.011, 4.309, 8.061], [-1.96, 2.877, 7.979], [-6.048, 8.508, 8.031], [-2.011, 8.444, 8.061], [-3.828, 5.751, 9.818], [-0.106, 5.933, 9.937], [-6.069, 6.861, 9.909], [-4.147, 11.189, 10.052], [2.022, 7.175, 10.005], [-2.045, 7.369, 10.207], [-5.392, 7.129, 12.164], [-3.68, 4.92, 12.239], [-4.59, 9.908, 12.232], [-2.094, 2.493, 12.244], [0.095, 5.053, 12.262], [1.753, 4.588, 14.0], [-1.876, 8.513, 14.03], [-4.378, 8.186, 14.09], [-5.227, 5.476, 14.111], [-0.853, 3.973, 14.181], [-2.607, 5.998, 14.178], [-3.413, 3.452, 14.186], [-0.002, 6.526, 14.193], [1.028, 2.025, 14.212], [-3.63, 10.739, 14.249], [-1.416, 1.35, 14.281], [-1.176, 5.507, 16.278], [-3.721, 4.997, 16.288], [-4.804, 9.626, 16.285], [1.406, 5.99, 16.298], [-1.898, 2.89, 16.318], [-2.976, 7.555, 16.312], [0.66, 3.456, 16.331], [-5.522, 7.051, 16.32], [-0.455, 8.066, 16.344], [-2.242, 10.122, 16.384], [-0.048, 0.848, 16.401], [-0.06, 6.54, 18.428], [-0.802, 3.972, 18.446], [-1.532, 1.39, 18.462], [-1.886, 8.588, 18.45], [-2.61, 6.021, 18.449], [-3.349, 3.454, 18.437], [-3.711, 10.651, 18.464], [-4.439, 8.097, 18.468], [-5.161, 5.524, 18.443], [1.773, 4.483, 18.444], [1.04, 1.912, 18.445], [-1.164, 5.495, 20.58], [-1.897, 2.916, 20.59], [1.387, 5.997, 20.605], [-2.985, 7.543, 20.597], [-3.718, 4.966, 20.598], [-0.432, 8.061, 20.604], [-4.811, 9.607, 20.596], [-5.536, 7.033, 20.6], [-2.258, 10.131, 20.591], [0.651, 3.434, 20.598], [-0.069, 0.849, 20.6], [-0.064, 6.539, 22.735], [-0.8, 3.971, 22.769], [-1.522, 1.384, 22.731], [-1.885, 8.602, 22.734], [-2.612, 6.013, 22.744], [-3.348, 3.451, 22.755], [-3.704, 10.66, 22.75], [-4.441, 8.088, 22.755], [-5.162, 5.51, 22.748], [1.762, 4.482, 22.748], [1.031, 1.905, 22.731], [-1.174, 5.494, 24.906], [-1.896, 2.896, 24.894], [1.372, 5.991, 24.893], [-2.982, 7.528, 24.884], [-3.716, 4.955, 24.927], [-0.434, 8.044, 24.889], [-4.825, 9.603, 24.891], [-5.545, 7.028, 24.883], [-2.256, 10.112, 24.888], [0.651, 3.431, 24.872], [-0.085, 0.853, 24.887]]}}, {"contact_face": "(10-10)", "contact_strains_percent": [3.2, -4.4], "area_angstrom2": 91.0, "formula": "As52Ga53Ru94", "electron_barrier_eV": 0.59, "hole_barrier_eV": 0.63, "interface_energy_J_per_m2": 1.48, "rough_electron_barriers_at_the_semiconductors_upper_and_lower_faces_from_the_field_in_its_middle_eV": [0.49, 0.69], "k_mesh": [4, 2, 1], "largest_force_eV_per_angstrom": 0.032, "relaxation_settled": true, "thickest_mixed_layer_angstrom": 0.2, "contact_atoms": 94, "contact_atoms_over_3.6_angstrom_from_the_semiconductors": 60, "structure_from_the_learned_potential": {"lattice_angstrom": [[4.01, 5.671, 0.0], [-12.029, 5.671, 0.0], [-4.361, 2.003, 40.279]], "species": ["Ru", "Ru", "Ru", "Ru", "Ru", "Ru", "Ru", "Ru", "Ru", "Ru", "Ru", "Ru", "Ru", "Ru", "Ru", "Ru", "Ru", "Ru", "Ru", "Ru", "Ru", "Ru", "Ru", "Ru", "Ru", "Ru", "Ru", "Ru", "Ru", "Ru", "Ga", "Ru", "As", "Ga", "As", "Ga", "As", "Ga", "As", "As", "As", "As", "Ga", "As", "Ga", "Ga", "Ga", "Ga", "Ga", "Ga", "Ga", "As", "As", "As", "As", "Ga", "As", "Ga", "As", "Ga", "As", "Ga", "As", "Ga", "As", "Ga", "As", "Ga", "As", "Ga", "As", "Ga", "As", "Ga", "As", "Ga", "As", "Ga", "As", "Ga", "As", "Ga", "As", "Ga", "As", "Ga", "As", "Ga", "As", "Ga", "As", "Ga", "As", "Ga", "As", "Ga", "As", "Ga", "As", "Ga", "As", "Ga", "As", "Ga", "As", "Ga", "As", "Ga", "As", "Ga", "As", "As", "As", "As", "As", "Ga", "Ga", "Ga", "Ga", "Ga", "Ga", "As", "Ga", "As", "Ga", "As", "As", "As", "Ga", "As", "Ga", "Ga", "As", "Ga", "As", "Ru", "Ru", "Ru", "Ru", "Ru", "Ru", "Ru", "Ga", "Ru", "Ru", "Ru", "Ru", "Ru", "Ru", "Ru", "Ru", "Ru", "Ru", "Ru", "Ru", "Ru", "Ru", "Ru", "Ru", "Ru", "Ru", "Ru", "Ru", "Ru", "Ru", "Ru", "Ru", "Ru", "Ru", "Ru", "Ru", "Ru", "Ru", "Ru", "Ru", "Ru", "Ru", "Ru", "Ru", "Ru", "Ru", "Ru", "Ru", "Ru", "Ru", "Ru", "Ru", "Ru", "Ru", "Ru", "Ru", "Ru", "Ru", "Ru", "Ru", "Ru", "Ru", "Ru", "Ru"], "cartesian_positions_angstrom": [[1.758, 4.28, -16.963], [-0.732, 3.583, -16.948], [-4.259, 7.145, -16.945], [-9.25, 5.713, -16.941], [-6.756, 6.413, -16.937], [-3.241, 2.867, -16.943], [-1.737, 7.851, -16.939], [-7.754, 10.664, -16.922], [-2.486, 5.344, -16.215], [-8.521, 8.175, -16.167], [-11.006, 7.476, -16.17], [-1.479, 1.109, -16.157], [-6.017, 8.896, -16.142], [-7.496, 3.962, -16.136], [0.008, 6.05, -16.153], [-5.002, 4.653, -16.139], [2.967, 4.674, -14.678], [-3.012, 7.498, -14.674], [-1.985, 3.238, -14.653], [-4.463, 2.507, -14.664], [-10.485, 5.352, -14.634], [-5.538, 6.767, -14.621], [0.553, 3.884, -14.568], [-8.028, 6.058, -14.519], [-3.735, 5.137, -13.909], [-1.268, 5.756, -13.877], [-4.765, 9.177, -13.849], [-0.23, 1.438, -13.839], [-7.328, 8.629, -13.839], [1.261, 6.411, -13.846], [-9.761, 7.814, -13.705], [-6.184, 4.224, -13.664], [-7.847, 10.665, -12.516], [-1.998, 7.688, -12.337], [0.235, 4.751, -12.295], [-2.351, 2.572, -12.206], [-7.958, 5.046, -12.256], [-5.808, 7.657, -12.177], [-4.356, 4.078, -11.853], [-10.031, 7.363, -10.254], [-1.97, 1.475, -10.023], [-2.061, 6.944, -10.018], [-7.893, 11.492, -10.054], [-5.985, 7.044, -9.878], [-8.151, 5.882, -9.92], [0.064, 5.668, -9.95], [-4.076, 5.544, -9.882], [-10.0, 8.454, -8.074], [-2.041, 8.468, -8.048], [-1.976, 2.832, -7.996], [-6.021, 8.595, -7.971], [-8.031, 9.964, -8.089], [-8.017, 4.28, -8.057], [0.033, 4.222, -7.994], [-4.02, 4.156, -7.926], [-8.019, 5.671, -6.015], [-6.015, 7.088, -6.015], [-4.01, 5.671, -6.015], [-2.005, 7.088, -6.015], [0.0, 0.0, -6.015], [-10.024, 7.088, -6.015], [0.0, 5.671, -6.015], [-2.005, 1.418, -6.015], [-6.015, 8.506, -4.01], [-8.019, 4.253, -4.01], [-6.015, 2.835, -4.01], [-4.01, 4.253, -4.01], [2.005, 2.835, -4.01], [-8.019, 9.924, -4.01], [-2.005, 2.835, -4.01], [0.0, 4.253, -4.01], [-8.019, 5.671, -2.005], [-6.015, 7.088, -2.005], [-4.01, 5.671, -2.005], [-2.005, 7.088, -2.005], [-12.029, 5.671, -2.005], [-10.024, 7.088, -2.005], [0.0, 5.671, -2.005], [-2.005, 1.418, -2.005], [-6.015, 8.506, 0.0], [-8.019, 4.253, 0.0], [-6.015, 2.835, 0.0], [-4.01, 4.253, 0.0], [2.005, 2.835, 0.0], [-8.019, 9.924, 0.0], [-2.005, 2.835, 0.0], [0.0, 4.253, 0.0], [-8.019, 5.671, 2.005], [-6.015, 7.088, 2.005], [-4.01, 5.671, 2.005], [-2.005, 7.088, 2.005], [0.0, 0.0, 2.005], [-10.024, 7.088, 2.005], [0.0, 5.671, 2.005], [-2.005, 1.418, 2.005], [-6.015, 8.506, 4.01], [-8.019, 4.253, 4.01], [-6.015, 2.835, 4.01], [-4.01, 4.253, 4.01], [-10.024, 8.506, 4.01], [-8.019, 9.924, 4.01], [-2.005, 2.835, 4.01], [0.0, 4.253, 4.01], [-8.019, 5.671, 6.015], [-6.015, 7.088, 6.015], [-4.01, 5.671, 6.015], [-2.005, 7.088, 6.015], [0.0, 0.0, 6.015], [-10.024, 7.088, 6.015], [0.0, 5.671, 6.015], [-2.005, 1.418, 6.015], [-8.029, 4.156, 7.938], [-3.99, 4.276, 8.01], [-0.002, 4.242, 8.071], [-8.032, 9.972, 8.092], [-1.962, 8.52, 7.983], [-10.009, 8.548, 7.996], [-2.014, 2.853, 7.988], [-6.064, 8.482, 8.05], [-8.05, 5.48, 9.94], [-3.973, 5.811, 9.903], [-9.948, 7.019, 9.94], [-8.052, 11.48, 10.066], [-6.108, 6.987, 10.041], [0.021, 5.629, 10.109], [-1.928, 7.163, 10.004], [-2.075, 1.516, 10.034], [-4.242, 9.65, 11.915], [-3.178, 2.553, 11.984], [-3.613, 4.929, 12.195], [-9.668, 7.564, 12.26], [-2.194, 8.115, 12.301], [-7.853, 10.626, 12.376], [-5.911, 7.579, 12.418], [0.266, 4.847, 12.572], [-6.04, 9.79, 13.738], [-0.05, 6.972, 13.865], [0.845, 2.837, 13.92], [-2.593, 6.306, 13.948], [-5.131, 5.635, 13.932], [-7.596, 4.992, 13.987], [-8.625, 9.049, 13.954], [-1.553, 1.981, 13.964], [-7.862, 11.587, 14.647], [-3.328, 3.816, 14.699], [-9.397, 6.64, 14.706], [-4.321, 8.065, 14.748], [-5.836, 3.12, 14.743], [1.686, 5.186, 14.754], [-0.898, 4.562, 14.769], [-6.868, 7.368, 14.768], [-8.866, 4.528, 16.222], [-3.857, 5.932, 16.239], [-7.348, 9.498, 16.237], [-9.881, 8.758, 16.244], [-1.336, 6.661, 16.262], [-2.852, 1.683, 16.273], [-0.345, 2.384, 16.283], [-6.347, 5.226, 16.292], [0.411, 4.877, 17.026], [-5.596, 7.727, 17.027], [-3.094, 8.418, 17.028], [2.921, 5.587, 17.025], [-10.617, 6.283, 17.036], [-8.119, 7.014, 17.036], [-4.594, 3.463, 17.043], [-2.107, 4.16, 17.051], [-5.097, 5.594, 18.608], [-7.612, 4.876, 18.598], [-2.597, 6.296, 18.603], [0.904, 2.749, 18.598], [-6.106, 9.838, 18.601], [-1.596, 2.037, 18.61], [-8.613, 9.132, 18.59], [-0.085, 7.004, 18.601], [-6.861, 7.359, 19.405], [-9.367, 6.651, 19.406], [-4.348, 8.071, 19.411], [-0.841, 4.526, 19.415], [-11.868, 5.935, 19.419], [-3.349, 3.814, 19.42], [1.666, 5.228, 19.417], [-5.849, 3.108, 19.414], [-6.351, 5.235, 20.958], [-8.86, 4.527, 20.954], [-3.848, 5.945, 20.955], [-0.339, 2.394, 20.963], [-7.362, 9.482, 20.964], [-2.844, 1.682, 20.973], [-9.869, 8.776, 20.965], [-1.341, 6.652, 20.963], [-8.114, 7.003, 21.767], [-10.617, 6.294, 21.771], [-5.594, 7.721, 21.763], [-2.095, 4.167, 21.763], [2.917, 5.585, 21.782], [-4.595, 3.461, 21.783], [0.405, 4.875, 21.784], [-3.095, 8.426, 21.768]]}, "structure_relaxed_in_r2scan": {"lattice_angstrom": [[4.01, 5.671, 0.0], [-12.029, 5.671, 0.0], [-4.358, 2.007, 40.271]], "species": ["Ru", "Ru", "Ru", "Ru", "Ru", "Ru", "Ru", "Ru", "Ru", "Ru", "Ru", "Ru", "Ru", "Ru", "Ru", "Ru", "Ru", "Ru", "Ru", "Ru", "Ru", "Ru", "Ru", "Ru", "Ru", "Ru", "Ru", "Ru", "Ru", "Ru", "Ga", "Ru", "As", "Ga", "As", "Ga", "As", "Ga", "As", "As", "As", "As", "Ga", "As", "Ga", "Ga", "Ga", "Ga", "Ga", "Ga", "Ga", "As", "As", "As", "As", "Ga", "As", "Ga", "As", "Ga", "As", "Ga", "As", "Ga", "As", "Ga", "As", "Ga", "As", "Ga", "As", "Ga", "As", "Ga", "As", "Ga", "As", "Ga", "As", "Ga", "As", "Ga", "As", "Ga", "As", "Ga", "As", "Ga", "As", "Ga", "As", "Ga", "As", "Ga", "As", "Ga", "As", "Ga", "As", "Ga", "As", "Ga", "As", "Ga", "As", "Ga", "As", "Ga", "As", "Ga", "As", "As", "As", "As", "As", "Ga", "Ga", "Ga", "Ga", "Ga", "Ga", "As", "Ga", "As", "Ga", "As", "As", "As", "Ga", "As", "Ga", "Ga", "As", "Ga", "As", "Ru", "Ru", "Ru", "Ru", "Ru", "Ru", "Ru", "Ga", "Ru", "Ru", "Ru", "Ru", "Ru", "Ru", "Ru", "Ru", "Ru", "Ru", "Ru", "Ru", "Ru", "Ru", "Ru", "Ru", "Ru", "Ru", "Ru", "Ru", "Ru", "Ru", "Ru", "Ru", "Ru", "Ru", "Ru", "Ru", "Ru", "Ru", "Ru", "Ru", "Ru", "Ru", "Ru", "Ru", "Ru", "Ru", "Ru", "Ru", "Ru", "Ru", "Ru", "Ru", "Ru", "Ru", "Ru", "Ru", "Ru", "Ru", "Ru", "Ru", "Ru", "Ru", "Ru", "Ru"], "cartesian_positions_angstrom": [[1.754, 4.282, -16.956], [-0.752, 3.587, -16.947], [-4.268, 7.165, -16.938], [-9.263, 5.712, -16.934], [-6.753, 6.377, -16.946], [-3.251, 2.838, -16.933], [-1.753, 7.847, -16.94], [-7.758, 10.661, -16.921], [-2.495, 5.327, -16.186], [-8.518, 8.15, -16.18], [-11.013, 7.478, -16.176], [-1.481, 1.092, -16.126], [-6.024, 8.897, -16.1], [-7.51, 3.935, -16.144], [0.004, 6.05, -16.167], [-5.0, 4.653, -16.123], [2.962, 4.673, -14.669], [-3.006, 7.493, -14.689], [-1.989, 3.225, -14.643], [-4.47, 2.47, -14.68], [-10.492, 5.315, -14.626], [-5.546, 6.742, -14.624], [0.536, 3.91, -14.596], [-8.035, 6.026, -14.562], [-3.745, 5.12, -13.891], [-1.261, 5.756, -13.877], [-4.747, 9.152, -13.82], [-0.243, 1.436, -13.818], [-7.318, 8.598, -13.833], [1.238, 6.406, -13.847], [-9.768, 7.803, -13.759], [-6.194, 4.225, -13.677], [-7.873, 10.65, -12.508], [-1.998, 7.663, -12.344], [0.226, 4.754, -12.281], [-2.333, 2.517, -12.189], [-7.966, 5.095, -12.277], [-5.801, 7.706, -12.136], [-4.336, 4.057, -11.833], [-10.027, 7.397, -10.26], [-1.968, 1.468, -9.992], [-2.057, 6.952, -10.011], [-7.881, 11.512, -10.039], [-5.983, 7.041, -9.855], [-8.155, 5.908, -9.918], [0.06, 5.669, -9.928], [-4.067, 5.546, -9.888], [-9.997, 8.455, -8.075], [-2.041, 8.47, -8.049], [-1.977, 2.84, -7.985], [-6.018, 8.595, -7.965], [-8.028, 9.969, -8.076], [-8.017, 4.286, -8.059], [0.036, 4.223, -7.978], [-4.019, 4.162, -7.927], [-8.019, 5.671, -6.015], [-6.015, 7.088, -6.015], [-4.01, 5.671, -6.015], [-2.005, 7.088, -6.015], [0.0, 0.0, -6.015], [-10.024, 7.088, -6.015], [0.0, 5.671, -6.015], [-2.005, 1.418, -6.015], [-6.015, 8.506, -4.01], [-8.019, 4.253, -4.01], [-6.015, 2.835, -4.01], [-4.01, 4.253, -4.01], [2.005, 2.835, -4.01], [-8.019, 9.924, -4.01], [-2.005, 2.835, -4.01], [0.0, 4.253, -4.01], [-8.019, 5.671, -2.005], [-6.015, 7.088, -2.005], [-4.01, 5.671, -2.005], [-2.005, 7.088, -2.005], [-12.029, 5.671, -2.005], [-10.024, 7.088, -2.005], [0.0, 5.671, -2.005], [-2.005, 1.418, -2.005], [-6.015, 8.506, 0.0], [-8.019, 4.253, 0.0], [-6.015, 2.835, 0.0], [-4.01, 4.253, 0.0], [2.005, 2.835, 0.0], [-8.019, 9.924, 0.0], [-2.005, 2.835, 0.0], [0.0, 4.253, 0.0], [-8.019, 5.671, 2.005], [-6.015, 7.088, 2.005], [-4.01, 5.671, 2.005], [-2.005, 7.088, 2.005], [0.0, 0.0, 2.005], [-10.024, 7.088, 2.005], [0.0, 5.671, 2.005], [-2.005, 1.418, 2.005], [-6.015, 8.506, 4.01], [-8.019, 4.253, 4.01], [-6.015, 2.835, 4.01], [-4.01, 4.253, 4.01], [-10.024, 8.506, 4.01], [-8.019, 9.924, 4.01], [-2.005, 2.835, 4.01], [0.0, 4.253, 4.01], [-8.019, 5.671, 6.015], [-6.015, 7.088, 6.015], [-4.01, 5.671, 6.015], [-2.005, 7.088, 6.015], [0.0, 0.0, 6.015], [-10.024, 7.088, 6.015], [0.0, 5.671, 6.015], [-2.005, 1.418, 6.015], [-8.026, 4.165, 7.94], [-3.986, 4.285, 7.997], [-0.003, 4.23, 8.046], [-8.031, 9.975, 8.081], [-1.956, 8.535, 7.967], [-10.003, 8.543, 7.996], [-2.021, 2.844, 7.997], [-6.065, 8.487, 8.05], [-8.04, 5.478, 9.958], [-3.979, 5.83, 9.883], [-9.947, 7.014, 9.921], [-8.053, 11.487, 10.055], [-6.112, 7.006, 10.029], [0.009, 5.63, 10.07], [-1.929, 7.17, 9.965], [-2.076, 1.513, 10.04], [-4.211, 9.611, 11.9], [-3.163, 2.561, 12.005], [-3.638, 4.94, 12.138], [-9.686, 7.603, 12.228], [-2.132, 8.065, 12.281], [-7.863, 10.683, 12.393], [-5.932, 7.554, 12.426], [0.229, 4.851, 12.566], [-6.055, 9.786, 13.755], [-0.05, 6.958, 13.878], [0.847, 2.822, 13.928], [-2.604, 6.293, 13.929], [-5.11, 5.625, 13.938], [-7.61, 4.995, 13.956], [-8.607, 9.03, 13.918], [-1.558, 1.985, 14.0], [-7.872, 11.56, 14.69], [-3.33, 3.828, 14.747], [-9.405, 6.626, 14.718], [-4.325, 8.036, 14.759], [-5.841, 3.113, 14.746], [1.685, 5.172, 14.744], [-0.904, 4.554, 14.769], [-6.858, 7.369, 14.791], [-8.86, 4.524, 16.196], [-3.853, 5.934, 16.242], [-7.358, 9.482, 16.248], [-9.876, 8.764, 16.212], [-1.341, 6.654, 16.242], [-2.847, 1.678, 16.288], [-0.339, 2.376, 16.294], [-6.358, 5.206, 16.258], [0.407, 4.876, 17.041], [-5.604, 7.726, 17.032], [-3.101, 8.39, 17.025], [2.92, 5.587, 17.031], [-10.607, 6.258, 17.041], [-8.126, 7.034, 17.029], [-4.607, 3.457, 17.046], [-2.109, 4.15, 17.053], [-5.111, 5.586, 18.613], [-7.612, 4.874, 18.608], [-2.594, 6.28, 18.608], [0.901, 2.748, 18.598], [-6.106, 9.83, 18.61], [-1.595, 2.037, 18.622], [-8.616, 9.126, 18.602], [-0.088, 7.005, 18.608], [-6.863, 7.359, 19.418], [-9.37, 6.646, 19.426], [-4.352, 8.064, 19.419], [-0.841, 4.524, 19.43], [-11.871, 5.93, 19.431], [-3.352, 3.813, 19.431], [1.659, 5.225, 19.421], [-5.854, 3.095, 19.427], [-6.352, 5.222, 20.931], [-8.863, 4.515, 20.939], [-3.855, 5.941, 20.942], [-0.338, 2.39, 20.948], [-7.366, 9.482, 20.944], [-2.848, 1.679, 20.951], [-9.868, 8.78, 20.949], [-1.342, 6.643, 20.952], [-8.114, 6.988, 21.756], [-10.614, 6.289, 21.753], [-5.607, 7.718, 21.748], [-2.099, 4.164, 21.759], [2.915, 5.594, 21.768], [-4.598, 3.46, 21.779], [0.404, 4.875, 21.783], [-3.095, 8.406, 21.749]]}}], "notes_on_the_results": {"notes": ["at electron barriers under 0.23 eV the Fermi level is inside r²SCAN's own conduction band, whose electrons may hold the barrier up", "the calculated gap is 0.2 to 0.4 eV narrower than the measured one"]}, "run_times": ["structure search with the learned potential PET-MAD, 6 runs (96 to 232 atoms): 530 to 1,234 s each on 16 vCPUs (AMD EPYC, Intel Xeon).", "r²SCAN relaxation in our DFT code, 2 runs (155 to 166 atoms): 179 to 259 s each on 16 vCPUs (AMD EPYC).", "r²SCAN single point in our DFT code (155 atoms): 422 s on 60 vCPUs (AMD EPYC).", "r²SCAN relaxation in our DFT code, 2 runs (199 to 232 atoms): 291 to 327 s each on 60 vCPUs (AMD EPYC).", "r²SCAN single point in our DFT code, 3 runs (166 to 232 atoms): 168 to 331 s each on 60 vCPUs (AMD EPYC)."]}